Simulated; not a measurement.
{"subject": "A step of wet etching: the Si–O bond of Si(CH₂SiH₃)(OH)₂–OSiH₃, attacked in water by HF with H₃O⁺, with 3 further water molecules", "context": "The cluster is a free molecule that stands for one site of a low-k film or a silane's monolayer, with no lattice to hold it. The etchant is met in acidified HF. Clusters and etchants are crossed systematically, so this needn't be a workable etch, and one step's rate isn't a film's etch rate.", "cluster_smiles": "O[Si:1](O)(C[SiH3])[O:2][SiH3]", "etchant_smiles": "[FH:3].[OH3+]", "numbered_atoms": "1 is the centre, 2 leaves it, and 3 or an atom like it attacks. Protons on N, O, S and halogens are free to move, so the names are of the starting forms.", "total_charge": 1, "method": {"search": "A learned potential (OrbMol-v2), with a correction for the solvent that we fitted to DFT, searched at random for the complexes, intermediates and saddles, with protons passing directly or by way of the other molecules. It kept only paths on which the named etchant breaks the named bond, though a water may bind the centre too, and which leave the cluster's other bonds whole. So an attack by another of the molecules, on another bond or on a capping group may be faster. Most of that search ran on a quicker network that we taught to copy the potential, which then refined the lowest. All structures are closed shells, so no path by way of radicals, or of the solid's own electrons and holes, was searched.", "structures_and_vibrations": "B3LYP-D4 in PySCF, in a C-PCM continuum of water with SMD's radii (but at least 2 Å for metals), then converged the lowest candidates, followed each saddle downhill to both its ends by relaxations in short steps, and gave the vibrations, by differences of its forces. Its basis is def2-SVP on H to F, and def2-TZVP on heavier atoms without the main groups' f functions, with diffuse functions on N, chalcogens and halogens. Every structure, vibration and energy here is from DFT or beyond. ", "energies": "Final energies are single points by PySCF, in the def2-TZVPD basis with density fitting, in SMD's continuum of water at 25 °C, with SMD18's radii for Br and I and at least 2 Å for each metal. Elements past Kr have def2's scalar-relativistic core potentials, and there is no other relativity, no spin–orbit coupling and no counterpoise correction. The second continuum is C-PCM, with 1.2 times the van der Waals radii (1.32 Å for H, and at least 2.4 Å for metals) and no surface tensions. The values in a vacuum are on the same structures. There most ions with two or more negative charges don't bind their last electrons, which only the basis holds in. CCSD(T) is a composite estimate of its basis limit in a vacuum, with ωB97M-V's solvation energy added: Hartree–Fock in quadruple zeta, MP2's correlation extrapolated from triple and quadruple zeta (both by PySCF), and Psi4's DLPNO-CCSD(T) less its local MP2 in triple zeta, with its normal cut-offs, but for a tight one on pairs and looser ones on triples. The bases are jun-cc-pV(n+d)Z for H, B to F and Al to Cl, cc-pwCVnZ for the d block, and aug-cc-pwCVnZ less its highest diffuse shell for the heavier p block, with core potentials from Cu on. The d block's outer cores and the heavier p block's d shells are correlated, and other cores are frozen. On 14 small reactions of ours, the local approximation was 0.014 eV (0.6% of their mean size) from canonical CCSD(T) on average, and at most 0.04 eV (3%), and bound every complex a little too weakly.", "charges_and_bond_orders": "Charges, Wiberg's bond orders (both in intrinsic atomic orbitals) and frontier levels are ωB97M-V's in SMD. Atoms are numbered by their lines in that point's own structure, and angles are in degrees.", "free_energies": "A free energy adds to each method's energy the zero-point and thermal terms of a rigid rotor and harmonic oscillator, with Grimme's free-rotor entropy for soft modes, at 1 mol/L. Each state is the lowest arrangement that was found for it, with no symmetry number or entropy of conformers, so values are for one bond. Changes of conformer and of hydrogen bonds, the moves of protons away from an intermediate's centre or within the reactants' and products' complexes, and a metal's uptake of water are all taken to be fast.", "barriers_and_rates": "The barrier is the largest rise in free energy along the path, from the separate reactants, their complex, or any intermediate that is reached before that rise's top. B3LYP-D4, with estimated thermal terms, judges which minima off the path are so reached. But where such a minimum seemed deep enough to raise the barrier, and its way in lay within about 30 kJ/mol of that top, ωB97M-V at 25 °C settles it for all methods. Every method's barrier is along the path that is lowest by ωB97M-V, which needn't be its own lowest. Rates are Eyring's, with no tunnelling or recrossing. The continuum is that of pure water at 25 °C at every temperature, which is a rough stand-in for a hot or concentrated bath, and its own entropy is counted in the energy. Bringing molecules together costs a gas's entropy here, so a barrier from the separate reactants probably grows too fast with temperature, by roughly 15 kJ/mol in 100 K, and these rates give no reliable activation energy."}, "known_errors": "These calculations missed their check against measurements, in every method. On 31 measured rates of molecules in water, ωB97M-V's barriers are 13 kJ/mol (17%) off on average, which is over a hundredfold in rate. It orders 49 of 53 clearly different pairs of molecules' rates rightly, but its differences are about as far off as the measured ones are large. Against 19 etch rates of Si, Ge and their compounds, each taken as one site's barrier, it's 27 kJ/mol (30%) off, and orders only 16 of 21 clear pairs rightly, so it doesn't predict selectivities. Its 22 activation energies are 30 kJ/mol (51%) too low on average. No molecule tested an oxidation, fluoride's attack on Si, or any bond of Si or Ge but Si–O, and nothing tested HfO₂, ZrO₂, a low-k film or any III–V compound but AlN. For Si–O bonds, ωB97M-V's barriers are 13 kJ/mol (19%) too high on average for four methylsiloxanes with H₃O⁺ and OH⁻, but 30 (30%) too low against six etch rates of silica. In our own tests, three new searches in place of the one, with an earlier and less thorough way of following them up, moved 102 barriers by 4 kJ/mol (6%) on average, 13 of them by over 10, and by at most 26. Converging and vibrating the structures again in a triple-zeta basis on every atom moved 21 smaller cases' barriers by 1.2 kJ/mol (1.4%) on average, and by at most 4. The forces leave out the grid's response. Adding it, on a finer grid, moved 34 structures' free energies by 0.3 kJ/mol on average (0.4% of a typical barrier), and by at most 3.", "separate_reactants": {"about": "The zero of every level is the cluster alone at 1 mol/L, and the etchant together with its waters at 1 mol/L, each in the continuum. That leaves out the coming together of HF and H₃O⁺ from a dilute bath, whose free energy is +21 kJ/mol by ωB97M-V at 1 mol/L, from three waters round each.", "cluster": {"centre": "Si2", "centre's_charge": 1.86, "centre's_neighbours": [{"atoms": "Si2–O6", "group": "O(Si), which leaves", "length_ang": 1.63, "bond_order": 0.72, "charge": -1.02, "hydrogen_bonds_accepted": 0}, {"atoms": "Si2–O1", "group": "OH", "length_ang": 1.647, "bond_order": 0.75, "charge": -0.91, "hydrogen_bonds_accepted": 0, "angle_from_the_leaving_atom": 110}, {"atoms": "Si2–O3", "group": "OH", "length_ang": 1.649, "bond_order": 0.75, "charge": -0.91, "hydrogen_bonds_accepted": 0, "angle_from_the_leaving_atom": 103}, {"atoms": "Si2–C4", "group": "CH₂(Si)", "length_ang": 1.844, "bond_order": 0.77, "charge": -1.15, "angle_from_the_leaving_atom": 112}], "highest_filled_eV": -10.76, "lowest_empty_eV": 0.75}, "etchant_with_its_waters": {"molecules": "HF + H₃O⁺ + 3 H₂O", "highest_filled_eV": -12.274, "imaginary_modes_counted_as_real_per_cm": ["30i"]}}, "mechanism": "associative: the centre takes a new group, and the bond breaks afterwards", "lowest_path_found": [{"point": "the reactants' complex", "molecules": "Si₃CH₁₀O₃ + HF + H₃O⁺ + 3 H₂O", "free_energy_at_25_C_kJ_per_mol": {"ωB97M-V": 18.5, "PBE0-D3(BJ)": 12.7, "r²SCAN-D4": 14.9, "LC-ωPBE-D3(BJ)": 18.5, "ωB97M-V in C-PCM": 13.7}, "energy_without_thermal_terms_by_ωB97M-V_kJ_per_mol": -43.5, "centre": "Si2", "centre's_charge": 1.85, "centre's_neighbours": [{"atoms": "Si2–O6", "group": "O(Si), which leaves", "length_ang": 1.624, "bond_order": 0.74, "charge": -1.01, "hydrogen_bonds_accepted": 0}, {"atoms": "Si2–O1", "group": "OH", "length_ang": 1.665, "bond_order": 0.7, "charge": -0.85, "hydrogen_bonds_accepted": 1, "angle_from_the_leaving_atom": 110}, {"atoms": "Si2–O3", "group": "OH", "length_ang": 1.641, "bond_order": 0.74, "charge": -0.88, "hydrogen_bonds_accepted": 1, "angle_from_the_leaving_atom": 106}, {"atoms": "Si2–C4", "group": "CH₂(Si)", "length_ang": 1.839, "bond_order": 0.8, "charge": -1.14, "angle_from_the_leaving_atom": 111}]}, {"point": "saddle 1", "what": "Between the two ends of its descents, Si2–F8 forms, H13 moves from O10 to O1, H23 moves from F8 to O11 and H30 moves from O11 to O3.", "unstable_mode_per_cm": "259i", "that_mode_mostly_changes": ["F8–H23", "O11–H23", "Si2–F8"], "free_energy_at_25_C_kJ_per_mol": {"ωB97M-V": 68.6, "PBE0-D3(BJ)": 78.0, "r²SCAN-D4": 70.8, "LC-ωPBE-D3(BJ)": 77.0, "ωB97M-V in C-PCM": 66.5}, "energy_without_thermal_terms_by_ωB97M-V_kJ_per_mol": 1.3, "centre": "Si2", "centre's_charge": 1.81, "centre's_neighbours": [{"atoms": "Si2–O6", "group": "O(Si), which leaves", "length_ang": 1.632, "bond_order": 0.74, "charge": -1.01, "hydrogen_bonds_accepted": 0}, {"atoms": "Si2–O1", "group": "OH₂", "length_ang": 1.804, "bond_order": 0.49, "charge": -0.71, "hydrogen_bonds_accepted": 0, "angle_from_the_leaving_atom": 93}, {"atoms": "Si2–O3", "group": "OH", "length_ang": 1.646, "bond_order": 0.77, "charge": -0.89, "hydrogen_bonds_accepted": 1, "angle_from_the_leaving_atom": 117}, {"atoms": "Si2–C4", "group": "CH₂(Si)", "length_ang": 1.843, "bond_order": 0.81, "charge": -1.11, "angle_from_the_leaving_atom": 120}, {"atoms": "Si2–F8", "group": "F", "length_ang": 2.165, "bond_order": 0.21, "charge": -0.56, "hydrogen_bonds_accepted": 1, "angle_from_the_leaving_atom": 84}], "other_changing_bonds": [{"atoms": "O1–H13", "length_ang": 1.027, "bond_order": 0.65}, {"atoms": "F8–H23", "length_ang": 1.168, "bond_order": 0.38}, {"atoms": "O10–H13", "length_ang": 1.545, "bond_order": 0.18}, {"atoms": "O11–H23", "length_ang": 1.181, "bond_order": 0.44}]}, {"point": "intermediate 1", "what": "an adduct", "molecules": "Si₃CH₁₂O₃F⁺ + 4 H₂O", "free_energy_at_25_C_kJ_per_mol": {"ωB97M-V": 26.9, "PBE0-D3(BJ)": 36.7, "r²SCAN-D4": 31.3, "LC-ωPBE-D3(BJ)": 34.1, "ωB97M-V in C-PCM": 25.6}, "energy_without_thermal_terms_by_ωB97M-V_kJ_per_mol": -43.7, "centre": "Si2", "centre's_charge": 1.84, "centre's_neighbours": [{"atoms": "Si2–O6", "group": "O(Si), which leaves", "length_ang": 1.65, "bond_order": 0.71, "charge": -1.01, "hydrogen_bonds_accepted": 0}, {"atoms": "Si2–O1", "group": "OH₂", "length_ang": 1.928, "bond_order": 0.38, "charge": -0.71, "hydrogen_bonds_accepted": 0, "angle_from_the_leaving_atom": 85}, {"atoms": "Si2–O3", "group": "OH₂", "length_ang": 1.725, "bond_order": 0.59, "charge": -0.72, "hydrogen_bonds_accepted": 0, "angle_from_the_leaving_atom": 116}, {"atoms": "Si2–C4", "group": "CH₂(Si)", "length_ang": 1.854, "bond_order": 0.79, "charge": -1.11, "angle_from_the_leaving_atom": 122}, {"atoms": "Si2–F8", "group": "F", "length_ang": 1.693, "bond_order": 0.52, "charge": -0.63, "hydrogen_bonds_accepted": 0, "angle_from_the_leaving_atom": 94}], "imaginary_modes_counted_as_real_per_cm": ["92i"]}, {"point": "saddle 2", "what": "Between the two ends of its descents, H31 moves from O3 to O12.", "unstable_mode_per_cm": "392i", "that_mode_mostly_changes": ["O12–H31", "O3–H31"], "free_energy_at_25_C_kJ_per_mol": {"ωB97M-V": 24.2, "PBE0-D3(BJ)": 33.2, "r²SCAN-D4": 27.0, "LC-ωPBE-D3(BJ)": 31.1, "ωB97M-V in C-PCM": 23.8}, "energy_without_thermal_terms_by_ωB97M-V_kJ_per_mol": -41.2, "note": "By ωB97M-V, with the thermal terms, it lies under a neighbouring minimum, and so is no barrier from that side.", "centre": "Si2", "centre's_charge": 1.83, "centre's_neighbours": [{"atoms": "Si2–O6", "group": "O(Si), which leaves", "length_ang": 1.652, "bond_order": 0.71, "charge": -1.01, "hydrogen_bonds_accepted": 0}, {"atoms": "Si2–O1", "group": "OH₂", "length_ang": 1.962, "bond_order": 0.36, "charge": -0.7, "hydrogen_bonds_accepted": 0, "angle_from_the_leaving_atom": 84}, {"atoms": "Si2–O3", "group": "OH₂", "length_ang": 1.705, "bond_order": 0.63, "charge": -0.76, "hydrogen_bonds_accepted": 0, "angle_from_the_leaving_atom": 116}, {"atoms": "Si2–C4", "group": "CH₂(Si)", "length_ang": 1.855, "bond_order": 0.78, "charge": -1.11, "angle_from_the_leaving_atom": 122}, {"atoms": "Si2–F8", "group": "F", "length_ang": 1.696, "bond_order": 0.52, "charge": -0.63, "hydrogen_bonds_accepted": 0, "angle_from_the_leaving_atom": 94}], "other_changing_bonds": [{"atoms": "O3–H31", "length_ang": 1.168, "bond_order": 0.45}, {"atoms": "O12–H31", "length_ang": 1.249, "bond_order": 0.38}]}, {"point": "intermediate 2", "what": "an adduct", "molecules": "Si₃CH₁₁O₃F + H₃O⁺ + 3 H₂O", "free_energy_at_25_C_kJ_per_mol": {"ωB97M-V": 21.5, "PBE0-D3(BJ)": 29.5, "r²SCAN-D4": 26.4, "LC-ωPBE-D3(BJ)": 29.2, "ωB97M-V in C-PCM": 21.6}, "energy_without_thermal_terms_by_ωB97M-V_kJ_per_mol": -56.6, "centre": "Si2", "centre's_charge": 1.83, "centre's_neighbours": [{"atoms": "Si2–O6", "group": "O(Si), which leaves", "length_ang": 1.656, "bond_order": 0.69, "charge": -1.02, "hydrogen_bonds_accepted": 0}, {"atoms": "Si2–O1", "group": "OH₂", "length_ang": 1.968, "bond_order": 0.35, "charge": -0.71, "hydrogen_bonds_accepted": 0, "angle_from_the_leaving_atom": 84}, {"atoms": "Si2–O3", "group": "OH", "length_ang": 1.69, "bond_order": 0.68, "charge": -0.84, "hydrogen_bonds_accepted": 1, "angle_from_the_leaving_atom": 117}, {"atoms": "Si2–C4", "group": "CH₂(Si)", "length_ang": 1.859, "bond_order": 0.78, "charge": -1.11, "angle_from_the_leaving_atom": 121}, {"atoms": "Si2–F8", "group": "F", "length_ang": 1.706, "bond_order": 0.51, "charge": -0.64, "hydrogen_bonds_accepted": 0, "angle_from_the_leaving_atom": 94}]}, {"point": "saddle 3", "what": "Between the two ends of its descents, H27 moves from O12 to O6.", "unstable_mode_per_cm": "345i", "that_mode_mostly_changes": ["O6–H27", "O12–H27"], "free_energy_at_25_C_kJ_per_mol": {"ωB97M-V": 46.7, "PBE0-D3(BJ)": 51.3, "r²SCAN-D4": 46.6, "LC-ωPBE-D3(BJ)": 49.3, "ωB97M-V in C-PCM": 48.7}, "energy_without_thermal_terms_by_ωB97M-V_kJ_per_mol": -19.3, "centre": "Si2", "centre's_charge": 1.84, "centre's_neighbours": [{"atoms": "Si2–O6", "group": "O(Si), which leaves", "length_ang": 1.827, "bond_order": 0.46, "charge": -0.94, "hydrogen_bonds_accepted": 1}, {"atoms": "Si2–O1", "group": "OH", "length_ang": 1.668, "bond_order": 0.74, "charge": -0.88, "hydrogen_bonds_accepted": 0, "angle_from_the_leaving_atom": 87}, {"atoms": "Si2–O3", "group": "OH₂", "length_ang": 1.75, "bond_order": 0.55, "charge": -0.71, "hydrogen_bonds_accepted": 0, "angle_from_the_leaving_atom": 86}, {"atoms": "Si2–C4", "group": "CH₂(Si)", "length_ang": 1.865, "bond_order": 0.76, "charge": -1.12, "angle_from_the_leaving_atom": 95}, {"atoms": "Si2–F8", "group": "F", "length_ang": 1.711, "bond_order": 0.5, "charge": -0.65, "hydrogen_bonds_accepted": 0, "angle_from_the_leaving_atom": 170}], "other_changing_bonds": [{"atoms": "O6–H27", "length_ang": 1.274, "bond_order": 0.35}, {"atoms": "O12–H27", "length_ang": 1.153, "bond_order": 0.47}], "other_imaginary_modes_counted_as_real_per_cm": ["9i"]}, {"point": "intermediate 3", "what": "an adduct", "molecules": "Si₃CH₁₂O₃F⁺ + 4 H₂O", "free_energy_at_25_C_kJ_per_mol": {"ωB97M-V": 40.4, "PBE0-D3(BJ)": 48.5, "r²SCAN-D4": 45.3, "LC-ωPBE-D3(BJ)": 44.9, "ωB97M-V in C-PCM": 33.9}, "energy_without_thermal_terms_by_ωB97M-V_kJ_per_mol": -25.8, "centre": "Si2", "centre's_charge": 1.85, "centre's_neighbours": [{"atoms": "Si2–O6", "group": "OH(Si), which leaves", "length_ang": 1.93, "bond_order": 0.36, "charge": -0.85, "hydrogen_bonds_accepted": 0}, {"atoms": "Si2–O1", "group": "OH₂", "length_ang": 1.724, "bond_order": 0.59, "charge": -0.72, "hydrogen_bonds_accepted": 0, "angle_from_the_leaving_atom": 85}, {"atoms": "Si2–O3", "group": "OH", "length_ang": 1.661, "bond_order": 0.73, "charge": -0.89, "hydrogen_bonds_accepted": 0, "angle_from_the_leaving_atom": 83}, {"atoms": "Si2–C4", "group": "CH₂(Si)", "length_ang": 1.855, "bond_order": 0.78, "charge": -1.12, "angle_from_the_leaving_atom": 91}, {"atoms": "Si2–F8", "group": "F", "length_ang": 1.686, "bond_order": 0.53, "charge": -0.64, "hydrogen_bonds_accepted": 0, "angle_from_the_leaving_atom": 172}], "imaginary_modes_counted_as_real_per_cm": ["4i"]}, {"point": "saddle 4", "what": "Between the two ends of its descents, H23 moves from O1 to O12.", "unstable_mode_per_cm": "403i", "that_mode_mostly_changes": ["O1–H23", "O12–H23"], "free_energy_at_25_C_kJ_per_mol": {"ωB97M-V": 40.7, "PBE0-D3(BJ)": 47.3, "r²SCAN-D4": 43.4, "LC-ωPBE-D3(BJ)": 44.1, "ωB97M-V in C-PCM": 36.7}, "energy_without_thermal_terms_by_ωB97M-V_kJ_per_mol": -22.4, "note": "By ωB97M-V, with the thermal terms, it lies under a neighbouring minimum, and so is no barrier from that side.", "centre": "Si2", "centre's_charge": 1.84, "centre's_neighbours": [{"atoms": "Si2–O6", "group": "OH(Si), which leaves", "length_ang": 1.961, "bond_order": 0.34, "charge": -0.85, "hydrogen_bonds_accepted": 0}, {"atoms": "Si2–O1", "group": "OH", "length_ang": 1.698, "bond_order": 0.64, "charge": -0.79, "hydrogen_bonds_accepted": 1, "angle_from_the_leaving_atom": 85}, {"atoms": "Si2–O3", "group": "OH", "length_ang": 1.665, "bond_order": 0.72, "charge": -0.89, "hydrogen_bonds_accepted": 0, "angle_from_the_leaving_atom": 82}, {"atoms": "Si2–C4", "group": "CH₂(Si)", "length_ang": 1.858, "bond_order": 0.77, "charge": -1.12, "angle_from_the_leaving_atom": 90}, {"atoms": "Si2–F8", "group": "F", "length_ang": 1.692, "bond_order": 0.53, "charge": -0.64, "hydrogen_bonds_accepted": 0, "angle_from_the_leaving_atom": 174}], "other_changing_bonds": [{"atoms": "O1–H23", "length_ang": 1.232, "bond_order": 0.38}, {"atoms": "O12–H23", "length_ang": 1.178, "bond_order": 0.44}]}, {"point": "intermediate 4", "what": "an adduct", "molecules": "Si₃CH₁₁O₃F + H₃O⁺ + 3 H₂O", "free_energy_at_25_C_kJ_per_mol": {"ωB97M-V": 40.7, "PBE0-D3(BJ)": 48.3, "r²SCAN-D4": 45.1, "LC-ωPBE-D3(BJ)": 47.5, "ωB97M-V in C-PCM": 44.2}, "energy_without_thermal_terms_by_ωB97M-V_kJ_per_mol": -37.7, "centre": "Si2", "centre's_charge": 1.83, "centre's_neighbours": [{"atoms": "Si2–O6", "group": "OH(Si), which leaves", "length_ang": 2.001, "bond_order": 0.32, "charge": -0.85, "hydrogen_bonds_accepted": 0}, {"atoms": "Si2–O1", "group": "OH", "length_ang": 1.686, "bond_order": 0.68, "charge": -0.84, "hydrogen_bonds_accepted": 1, "angle_from_the_leaving_atom": 87}, {"atoms": "Si2–O3", "group": "OH", "length_ang": 1.659, "bond_order": 0.73, "charge": -0.88, "hydrogen_bonds_accepted": 0, "angle_from_the_leaving_atom": 82}, {"atoms": "Si2–C4", "group": "CH₂(Si)", "length_ang": 1.858, "bond_order": 0.77, "charge": -1.12, "angle_from_the_leaving_atom": 89}, {"atoms": "Si2–F8", "group": "F", "length_ang": 1.706, "bond_order": 0.5, "charge": -0.61, "hydrogen_bonds_accepted": 1, "angle_from_the_leaving_atom": 175}]}, {"point": "saddle 5", "what": "Between the two ends of its descents, Si2–O6 breaks.", "unstable_mode_per_cm": "114i", "that_mode_mostly_changes": ["Si2–O6"], "free_energy_at_25_C_kJ_per_mol": {"ωB97M-V": 40.6, "PBE0-D3(BJ)": 49.4, "r²SCAN-D4": 47.1, "LC-ωPBE-D3(BJ)": 49.7, "ωB97M-V in C-PCM": 42.3}, "energy_without_thermal_terms_by_ωB97M-V_kJ_per_mol": -34.1, "note": "By ωB97M-V, with the thermal terms, it lies under a neighbouring minimum, and so is no barrier from that side.", "centre": "Si2", "centre's_charge": 1.85, "centre's_neighbours": [{"atoms": "Si2–O6", "group": "OH(Si), which leaves", "length_ang": 2.31, "bond_order": 0.18, "charge": -0.88, "hydrogen_bonds_accepted": 0}, {"atoms": "Si2–O1", "group": "OH", "length_ang": 1.67, "bond_order": 0.7, "charge": -0.85, "hydrogen_bonds_accepted": 1, "angle_from_the_leaving_atom": 81}, {"atoms": "Si2–O3", "group": "OH", "length_ang": 1.645, "bond_order": 0.76, "charge": -0.88, "hydrogen_bonds_accepted": 0, "angle_from_the_leaving_atom": 79}, {"atoms": "Si2–C4", "group": "CH₂(Si)", "length_ang": 1.847, "bond_order": 0.79, "charge": -1.12, "angle_from_the_leaving_atom": 85}, {"atoms": "Si2–F8", "group": "F", "length_ang": 1.666, "bond_order": 0.55, "charge": -0.6, "hydrogen_bonds_accepted": 1, "angle_from_the_leaving_atom": 175}]}, {"point": "the products' complex", "molecules": "Si₂CH₇O₂F + SiH₄O + H₃O⁺ + 3 H₂O", "free_energy_at_25_C_kJ_per_mol": {"ωB97M-V": 7.9, "PBE0-D3(BJ)": 8.1, "r²SCAN-D4": 8.6, "LC-ωPBE-D3(BJ)": 14.6, "ωB97M-V in C-PCM": 7.9}, "energy_without_thermal_terms_by_ωB97M-V_kJ_per_mol": -60.7, "centre": "Si2", "centre's_charge": 1.89, "centre's_neighbours": [{"atoms": "Si2–O6", "group": "OH(Si), which leaves", "length_ang": 3.625, "bond_order": 0, "charge": -0.89, "hydrogen_bonds_accepted": 1}, {"atoms": "Si2–O1", "group": "OH", "length_ang": 1.625, "bond_order": 0.8, "charge": -0.92, "hydrogen_bonds_accepted": 0}, {"atoms": "Si2–O3", "group": "OH", "length_ang": 1.641, "bond_order": 0.75, "charge": -0.89, "hydrogen_bonds_accepted": 1}, {"atoms": "Si2–C4", "group": "CH₂(Si)", "length_ang": 1.836, "bond_order": 0.79, "charge": -1.14}, {"atoms": "Si2–F8", "group": "F", "length_ang": 1.623, "bond_order": 0.61, "charge": -0.59, "hydrogen_bonds_accepted": 0}], "imaginary_modes_counted_as_real_per_cm": ["9i"]}], "barrier": {"at_25_C_kJ_per_mol": {"ωB97M-V": 68.6, "PBE0-D3(BJ)": 78.0, "r²SCAN-D4": 70.8, "LC-ωPBE-D3(BJ)": 77.0, "ωB97M-V in C-PCM": 66.5}, "range_over_the_methods_kJ_per_mol": 11.5, "that_range_as_percent_of_ωB97M-V's_barrier": 17, "by_ωB97M-V_it_runs": "from the separate reactants to saddle 1", "its_parts_by_ωB97M-V_kJ_per_mol": {"energy_in_a_vacuum": -62.4, "the_continuum": 63.7, "zero_point_energy": 11.8, "thermal_enthalpy": 0.1, "minus_T_times_entropy": 55.4}, "the_same_rise_by_the_structures'_B3LYP-D4_kJ_per_mol": 78.2}, "rates": [{"celsius": 25, "barrier_by_ωB97M-V_kJ_per_mol": 68.6, "log10_of_the_rate_per_second_with_1_mol_per_L_of_etchant_with_its_parts_together": {"ωB97M-V": 0.8, "PBE0-D3(BJ)": -0.9, "r²SCAN-D4": 0.4, "LC-ωPBE-D3(BJ)": -0.7, "ωB97M-V in C-PCM": 1.1}}, {"celsius": 80, "barrier_by_ωB97M-V_kJ_per_mol": 79.0, "log10_of_the_rate_per_second_with_1_mol_per_L_of_etchant_with_its_parts_together": {"ωB97M-V": 1.2, "PBE0-D3(BJ)": -0.2, "r²SCAN-D4": 0.9, "LC-ωPBE-D3(BJ)": -0.1, "ωB97M-V in C-PCM": 1.5}}], "another_path": {"mechanism": "associative: the centre takes a new group, and the bond breaks afterwards", "points": ["the reactants' complex", {"point": "saddle 6", "what": "Between the two ends of its descents, Si2–F8 forms, H13 moves from O10 to O1, H23 moves from F8 to O11 and H29 moves from O11 to O9.", "unstable_mode_per_cm": "224i", "that_mode_mostly_changes": ["Si2–F8", "F8–H23", "O11–H23"], "free_energy_at_25_C_kJ_per_mol": {"ωB97M-V": 68.7, "PBE0-D3(BJ)": 70.3, "r²SCAN-D4": 64.1, "LC-ωPBE-D3(BJ)": 71.2, "ωB97M-V in C-PCM": 72.8}, "energy_without_thermal_terms_by_ωB97M-V_kJ_per_mol": -3.7, "centre": "Si2", "centre's_charge": 1.81, "centre's_neighbours": [{"atoms": "Si2–O6", "group": "O(Si), which leaves", "length_ang": 1.632, "bond_order": 0.72, "charge": -1.0, "hydrogen_bonds_accepted": 0}, {"atoms": "Si2–O1", "group": "OH", "length_ang": 1.741, "bond_order": 0.57, "charge": -0.82, "hydrogen_bonds_accepted": 1, "angle_from_the_leaving_atom": 94}, {"atoms": "Si2–O3", "group": "OH", "length_ang": 1.669, "bond_order": 0.72, "charge": -0.86, "hydrogen_bonds_accepted": 1, "angle_from_the_leaving_atom": 116}, {"atoms": "Si2–C4", "group": "CH₂(Si)", "length_ang": 1.85, "bond_order": 0.8, "charge": -1.11, "angle_from_the_leaving_atom": 120}, {"atoms": "Si2–F8", "group": "F", "length_ang": 2.176, "bond_order": 0.22, "charge": -0.6, "hydrogen_bonds_accepted": 1, "angle_from_the_leaving_atom": 84}], "other_changing_bonds": [{"atoms": "O1–H13", "length_ang": 1.373, "bond_order": 0.28}, {"atoms": "F8–H23", "length_ang": 1.241, "bond_order": 0.32}, {"atoms": "O9–H29", "length_ang": 1.532, "bond_order": 0.19}, {"atoms": "O10–H13", "length_ang": 1.092, "bond_order": 0.55}, {"atoms": "O11–H23", "length_ang": 1.122, "bond_order": 0.51}, {"atoms": "O11–H29", "length_ang": 1.031, "bond_order": 0.64}]}, "intermediate 2", "saddle 3", "intermediate 3", "saddle 4", "intermediate 4", "saddle 5", "the products' complex"], "barrier_at_25_C_kJ_per_mol": {"ωB97M-V": 68.7, "PBE0-D3(BJ)": 70.3, "r²SCAN-D4": 64.1, "LC-ωPBE-D3(BJ)": 71.2, "ωB97M-V in C-PCM": 72.8}}, "net_reaction": {"about": "That bond's reaction with the neutral reagent, between separate molecules in the continuum with no explicit water, each at 1 mol/L but for water, which is pure. Against eight measured equilibria, ωB97M-V's net reactions are 28 kJ/mol (109%) too favourable for the four in which HF replaces a borate's OH, and 6 (47%) off on average for the rest. Against the NBS tables (Wagman et al., J. Phys. Chem. Ref. Data 11, Suppl. 2, 1982), ωB97M-V in SMD hydrates a lone HF 14 kJ/mol (43%) too weakly, and a water 4 kJ/mol (16%) too strongly, which by itself makes the side with HF too high.", "smiles": "F + O[Si](O)(C[SiH3])O[SiH3] >> O[SiH3] + O[Si](O)(F)C[SiH3]", "free_energy_at_25_C_kJ_per_mol": {"ωB97M-V": -32.7, "PBE0-D3(BJ)": -29.9, "r²SCAN-D4": -35.2, "LC-ωPBE-D3(BJ)": -28.5, "CCSD(T)": -30.5, "ωB97M-V in C-PCM": -30.2}, "energy_without_thermal_terms_by_ωB97M-V_kJ_per_mol": -24.3}, "other_saddles_or_held_points": {"about": "These are the structures' own B3LYP-D4 energies, with no thermal terms, above the reactants' complex. None is on the paths above.", "list": [{"between": ["intermediate 2", "an adduct"], "is_a_saddle": true, "energy_kJ_per_mol": 46.8, "changing_bonds_ang": ["O–H 1.20", "O–H 1.21"]}, {"between": ["intermediate 4", "an adduct"], "is_a_saddle": true, "energy_kJ_per_mol": 47.9, "changing_bonds_ang": ["O–H 1.21", "O–H 1.21"]}, {"between": ["intermediate 4", "intermediate 2"], "is_a_saddle": true, "energy_kJ_per_mol": 51.0, "changing_bonds_ang": ["O–H 1.39", "O–H 1.20", "O–H 1.21", "O–H 1.08"]}, {"between": ["the reactants' complex", "an adduct"], "is_a_saddle": true, "energy_kJ_per_mol": 59.0, "changing_bonds_ang": ["Si–F 2.14", "F–H 1.22", "O–H 1.10", "O–H 1.14", "O–H 1.36"]}]}, "starts_in_the_search": 9402, "series": ["Si(OH)₂R–OSiH₃, in which what changes is the group R on the centre", "Si(CH₂SiH₃)(OH)₂–OSiH₃ with each etchant"], "structures_ang": {"the separate cluster": ["O -1.014 1.375 -1.493", "Si -0.791 0.873 0.060", "O -1.756 1.722 1.092", "C -1.087 -0.947 0.074", "Si -0.085 -1.966 -1.141", "O 0.716 1.238 0.562", "Si 2.195 0.814 1.136", "H -0.946 2.319 -1.699", "H -2.714 1.701 0.945", "H -0.874 -1.316 1.093", "H -2.158 -1.138 -0.118", "H 1.363 -1.646 -1.023", "H -0.506 -1.691 -2.538", "H -0.257 -3.418 -0.878", "H 2.598 1.795 2.171", "H 2.138 -0.544 1.731", "H 3.178 0.829 0.027"], "the reactants' complex": ["O -0.736 -1.264 -0.997", "Si -0.550 -0.776 0.585", "O 0.691 0.296 0.543", "C -0.258 -2.203 1.707", "Si -0.172 -1.832 3.547", "O -1.856 0.066 1.057", "Si -3.134 1.053 0.730", "F -0.865 2.657 -2.192", "O 2.384 0.379 -2.973", "O 3.081 -0.429 -0.443", "O -0.130 0.321 -2.972", "O 0.251 2.844 -0.110", "H -1.342 -1.990 -1.214", "H 1.588 0.009 0.224", "H 0.688 -2.688 1.406", "H -1.062 -2.944 1.547", "H 0.158 -3.066 4.306", "H 0.875 -0.817 3.831", "H -1.473 -1.314 4.039", "H -4.249 0.677 1.629", "H -2.742 2.460 0.977", "H -3.547 0.889 -0.685", "H -0.383 2.766 -1.241", "H 2.706 0.057 -2.094", "H -0.402 -0.314 -2.232", "H 2.775 -0.216 -3.633", "H 3.841 0.027 -0.045", "H 3.276 -1.376 -0.354", "H -0.446 1.238 -2.707", "H 0.918 0.338 -2.992", "H 0.436 1.910 0.192", "H -0.323 3.240 0.566"], "saddle 1": ["O 0.408 1.447 -0.304", "Si -0.212 -0.244 -0.401", "O -0.818 -0.363 1.125", "C -1.351 0.024 -1.825", "Si -0.572 -0.247 -3.510", "O 1.280 -0.859 -0.644", "Si 2.092 -2.297 -0.639", "F -0.823 -2.318 -0.534", "O 2.225 1.869 1.530", "O -1.223 3.214 0.575", "O -1.682 -2.819 1.578", "O -0.323 1.750 2.750", "H -0.274 2.178 -0.067", "H 1.193 1.597 0.317", "H -2.224 -0.639 -1.742", "H -1.716 1.064 -1.791", "H -1.554 0.053 -4.585", "H -0.124 -1.654 -3.668", "H 0.604 0.641 -3.696", "H 1.823 -3.049 0.608", "H 1.728 -3.116 -1.817", "H 3.534 -1.961 -0.706", "H -1.257 -2.694 0.483", "H 2.752 2.679 1.441", "H 0.637 1.872 2.591", "H 2.868 1.156 1.679", "H -1.152 2.871 1.494", "H -2.150 3.091 0.320", "H -1.116 -3.420 2.093", "H -1.471 -1.897 1.875", "H -0.436 1.683 3.711", "H -0.667 0.388 1.758"], "intermediate 1": ["O 0.474 1.152 -0.369", "Si -0.176 -0.663 -0.403", "O -0.805 -0.347 1.172", "C -1.162 -0.255 -1.920", "Si -0.204 -0.484 -3.516", "O 1.418 -1.085 -0.474", "Si 2.299 -2.472 -0.341", "F -0.722 -2.260 -0.262", "O 2.143 1.732 1.647", "O -1.320 3.084 0.118", "O -2.016 -2.042 2.647", "O -0.544 1.767 2.466", "H -0.198 1.885 -0.292", "H 1.183 1.353 0.303", "H -2.045 -0.912 -1.969", "H -1.517 0.788 -1.899", "H -1.072 -0.208 -4.690", "H 0.301 -1.877 -3.633", "H 0.961 0.436 -3.576", "H 2.074 -3.113 0.977", "H 1.949 -3.427 -1.420", "H 3.726 -2.093 -0.466", "H -1.520 -2.870 2.759", "H 2.725 2.504 1.559", "H 0.430 1.888 2.416", "H 2.716 1.012 1.957", "H -1.105 3.991 -0.153", "H -2.224 2.928 -0.201", "H -1.289 -1.071 1.717", "H -2.875 -2.314 2.283", "H -0.706 0.552 1.732", "H -0.900 2.424 1.827"], "saddle 2": ["O 0.516 1.149 -0.403", "Si -0.206 -0.674 -0.464", "O -0.850 -0.347 1.080", "C -1.135 -0.204 -2.000", "Si -0.149 -0.442 -3.577", "O 1.383 -1.125 -0.515", "Si 2.229 -2.534 -0.392", "F -0.785 -2.265 -0.383", "O 2.118 1.596 1.736", "O -1.218 3.138 0.229", "O -2.281 -2.094 2.372", "O -0.544 1.639 2.423", "H -0.133 1.893 -0.299", "H 1.212 1.301 0.291", "H -2.040 -0.827 -2.080", "H -1.452 0.851 -1.968", "H -0.980 -0.119 -4.767", "H 0.309 -1.850 -3.706", "H 1.048 0.437 -3.599", "H 1.958 -3.199 0.905", "H 1.887 -3.457 -1.500", "H 3.667 -2.185 -0.473", "H -1.389 -1.058 1.561", "H 2.707 2.367 1.743", "H 0.440 1.738 2.411", "H 2.660 0.853 2.048", "H -0.933 4.054 0.080", "H -2.129 3.094 -0.103", "H -1.811 -2.927 2.539", "H -2.512 -1.758 3.254", "H -0.716 0.606 1.743", "H -0.870 2.349 1.815"], "intermediate 2": ["O 0.270 0.645 -0.405", "Si -0.451 -1.185 -0.353", "O -1.152 -0.735 1.117", "C -1.302 -0.835 -1.969", "Si -0.234 -1.178 -3.470", "O 1.144 -1.629 -0.316", "Si 1.996 -3.020 -0.096", "F -1.021 -2.787 -0.206", "O 2.184 1.072 1.521", "O -1.519 2.652 -0.229", "O -1.316 3.011 2.487", "O -0.080 0.831 2.847", "H -0.377 1.398 -0.342", "H 1.015 0.832 0.217", "H -2.200 -1.468 -2.052", "H -1.623 0.217 -2.029", "H -0.995 -0.939 -4.725", "H 0.230 -2.590 -3.481", "H 0.965 -0.300 -3.490", "H 3.433 -2.659 -0.123", "H 1.674 -3.638 1.214", "H 1.718 -3.995 -1.178", "H -1.665 -1.442 1.539", "H 2.673 1.910 1.563", "H 0.847 0.953 2.477", "H 2.848 0.372 1.635", "H -1.337 3.400 -0.821", "H -2.405 2.343 -0.478", "H -0.797 3.802 2.705", "H -1.418 3.018 1.504", "H -0.540 0.195 2.188", "H -0.564 1.749 2.749"], "saddle 3": ["O -1.447 0.820 2.405", "Si -0.792 1.090 0.895", "O -1.254 0.065 -0.446", "C 0.495 2.395 0.551", "Si 0.817 2.774 -1.254", "O 0.421 -0.217 1.293", "Si 0.364 -1.292 2.574", "F -2.094 2.100 0.432", "O -3.038 0.609 -2.209", "O -0.753 -2.376 -0.859", "O 1.940 -3.030 -0.958", "O 2.330 -0.569 -0.162", "H 2.292 0.027 -0.932", "H -1.987 0.327 -1.108", "H 0.135 3.336 1.001", "H 1.458 2.148 1.024", "H 1.728 3.939 -1.401", "H -0.438 3.069 -1.991", "H 1.469 1.614 -1.925", "H -0.913 -2.037 2.598", "H 1.474 -2.242 2.315", "H 0.602 -0.617 3.867", "H -0.982 -0.927 -0.572", "H -3.928 0.720 -1.837", "H -2.264 1.303 2.596", "H -2.846 1.453 -2.650", "H 1.413 -0.372 0.509", "H -1.193 -2.943 -0.206", "H 2.275 -3.297 -1.830", "H 2.274 -3.696 -0.334", "H 2.252 -1.512 -0.517", "H 0.190 -2.661 -0.869"], "intermediate 3": ["O 0.490 -0.806 1.180", "Si 0.153 0.884 1.144", "O 1.441 1.928 1.055", "C -1.592 1.439 0.845", "Si -1.750 3.234 0.330", "O 0.454 0.720 -0.755", "Si 1.802 1.276 -1.620", "F 0.085 0.893 2.829", "O -0.505 -3.095 -2.252", "O -1.236 -0.458 -2.217", "O 0.470 -2.284 3.260", "O 1.486 -2.211 -0.617", "H 0.471 -1.345 2.054", "H 1.793 2.245 1.900", "H -2.061 0.835 0.053", "H -2.185 1.299 1.763", "H -3.179 3.592 0.123", "H -1.199 4.137 1.374", "H -1.023 3.495 -0.938", "H 1.611 0.718 -2.977", "H 1.804 2.750 -1.679", "H 3.042 0.748 -1.023", "H 0.891 -1.389 0.391", "H -1.115 -3.745 -1.866", "H -0.254 -3.461 -3.116", "H -1.052 -1.428 -2.250", "H -2.152 -0.372 -1.910", "H -0.269 0.226 -1.318", "H -0.344 -2.190 3.782", "H 1.188 -2.072 3.880", "H 0.794 -2.597 -1.211", "H 1.942 -2.966 -0.213"], "saddle 4": ["O 0.634 -0.696 1.237", "Si 0.219 0.943 1.094", "O 1.362 1.995 0.494", "C -1.573 1.422 1.205", "Si -1.936 3.161 0.615", "O -0.016 0.535 -0.810", "Si 0.921 1.084 -2.103", "F 0.603 1.246 2.714", "O -0.080 -3.010 -2.274", "O -1.851 -1.141 -1.341", "O 1.157 -1.744 3.593", "O 1.557 -2.272 -0.331", "H 0.844 -1.054 2.155", "H 1.886 2.469 1.155", "H -2.198 0.739 0.607", "H -1.906 1.348 2.253", "H -1.156 4.162 1.390", "H -1.596 3.324 -0.822", "H -3.379 3.483 0.782", "H 0.357 0.385 -3.282", "H 0.781 2.542 -2.271", "H 2.331 0.688 -1.915", "H 1.077 -1.472 0.389", "H -0.286 -3.959 -2.261", "H 0.249 -2.829 -3.170", "H -2.478 -0.831 -2.013", "H -1.351 -1.882 -1.760", "H -0.783 -0.118 -1.034", "H 1.341 -2.693 3.508", "H 1.951 -1.375 4.012", "H 2.369 -1.911 -0.726", "H 0.951 -2.537 -1.088"], "intermediate 4": ["O 0.487 -0.691 -1.688", "Si -0.389 -1.138 -0.318", "O -1.708 -2.124 -0.512", "C -0.088 -0.236 1.279", "Si -1.309 -0.650 2.636", "O -1.702 0.280 -0.839", "Si -3.312 0.090 -1.303", "F 0.701 -2.412 -0.005", "O -0.601 2.590 -0.927", "O 2.850 0.205 -1.132", "O 3.342 -1.684 0.513", "O 2.008 2.337 0.099", "H 0.052 -0.064 -2.286", "H -1.548 -3.074 -0.415", "H 0.920 -0.483 1.650", "H -0.128 0.853 1.128", "H -0.954 0.058 3.894", "H -1.318 -2.109 2.921", "H -2.687 -0.246 2.257", "H -3.781 1.462 -1.608", "H -4.102 -0.480 -0.195", "H -3.396 -0.752 -2.513", "H 2.560 3.131 0.005", "H 0.310 2.539 -0.552", "H -1.300 1.226 -0.850", "H -1.062 3.254 -0.390", "H 1.954 -0.150 -1.461", "H 3.166 -0.508 -0.456", "H 2.478 -2.136 0.420", "H 4.006 -2.325 0.211", "H 2.616 1.052 -0.622", "H 1.936 2.186 1.057"], "saddle 5": ["O 0.478 -0.799 -1.663", "Si -0.286 -1.325 -0.275", "O -1.659 -2.205 -0.490", "C -0.088 -0.326 1.266", "Si -1.386 -0.608 2.589", "O -1.777 0.328 -0.893", "Si -3.349 0.116 -1.400", "F 0.797 -2.555 0.022", "O -0.605 2.673 -0.833", "O 2.866 0.164 -1.223", "O 3.538 -1.728 0.359", "O 2.067 2.289 0.033", "H -0.025 -0.156 -2.188", "H -1.563 -3.169 -0.512", "H 0.895 -0.572 1.701", "H -0.082 0.748 1.030", "H -1.045 0.163 3.813", "H -1.463 -2.046 2.958", "H -2.728 -0.175 2.128", "H -3.883 1.454 -1.756", "H -4.169 -0.470 -0.318", "H -3.382 -0.762 -2.591", "H 2.619 3.080 -0.089", "H 0.319 2.564 -0.513", "H -1.382 1.253 -0.844", "H -1.013 3.302 -0.218", "H 1.971 -0.212 -1.513", "H 3.228 -0.532 -0.551", "H 2.678 -2.186 0.418", "H 3.748 -1.460 1.269", "H 2.636 1.014 -0.710", "H 2.044 2.140 0.994"], "the products' complex": ["O 1.712 -0.487 0.318", "Si 0.693 -1.740 0.141", "O -0.805 -1.244 -0.310", "C 0.736 -2.791 1.646", "Si 2.418 -3.302 2.307", "O -1.515 1.037 0.882", "Si -0.592 1.669 2.114", "F 1.162 -2.641 -1.125", "O -1.274 -0.703 -2.932", "O -0.683 1.734 -2.676", "O 1.533 1.729 -1.278", "O -2.497 2.700 -1.045", "H 1.671 0.292 -0.290", "H -1.913 1.658 0.221", "H 0.150 -3.705 1.442", "H 0.207 -2.248 2.450", "H 2.257 -4.244 3.445", "H 3.176 -2.117 2.784", "H 3.218 -3.977 1.253", "H 0.541 2.460 1.574", "H -0.092 0.504 2.875", "H -1.417 2.539 2.987", "H 2.318 1.849 -1.839", "H -1.185 -1.020 -1.998", "H -2.437 3.652 -0.858", "H -2.202 -0.847 -3.177", "H 0.183 1.748 -2.150", "H -1.392 2.150 -2.090", "H -1.147 -0.415 0.125", "H 1.541 2.484 -0.665", "H -3.418 2.545 -1.315", "H -0.949 0.731 -2.816"], "saddle 6": ["O 0.919 2.017 -0.457", "Si 1.064 0.301 -0.202", "O 1.210 0.409 1.456", "C 2.551 -0.086 -1.233", "Si 2.168 -0.482 -3.023", "O -0.433 -0.014 -0.772", "Si -1.581 -0.875 -1.557", "F 1.089 -1.824 0.262", "O -2.374 -0.914 2.245", "O -1.057 3.111 0.520", "O -0.639 -2.692 1.620", "O -1.053 1.499 2.530", "H -0.191 2.659 0.032", "H 1.406 -0.432 1.897", "H 3.107 -0.935 -0.807", "H 3.219 0.793 -1.224", "H 3.414 -0.770 -3.780", "H 1.479 0.659 -3.680", "H 1.280 -1.669 -3.123", "H -1.676 -0.400 -2.958", "H -2.878 -0.652 -0.873", "H -1.269 -2.323 -1.553", "H 0.170 -2.282 0.959", "H 1.704 2.550 -0.257", "H -1.966 -0.023 2.365", "H -3.041 -0.800 1.550", "H -1.839 2.985 -0.047", "H -1.191 2.556 1.369", "H -1.336 -1.968 1.846", "H -1.101 -3.406 1.149", "H -1.000 1.876 3.423", "H -0.156 1.133 2.322"]}, "run_times": ["search by a learned potential (OrbMol-v2) plus a model of solvation (32 atoms): 1,018 s on 32 vCPUs (AMD EPYC).", "convergence of saddles, with the descents to their ends, by B3LYP-D4 in C-PCM water, in PySCF, 10 runs (32 atoms): 446 to 1,051 s each on 16 vCPUs (AMD EPYC, Intel Xeon).", "relaxation of the lowest candidates by B3LYP-D4 in C-PCM water, in PySCF, 7 runs (32 atoms): 185 to 732 s each on 16 vCPUs (AMD EPYC, Intel Xeon).", "vibrations by B3LYP-D4 in C-PCM water, in PySCF, 12 runs (32 atoms): 709 to 1,134 s each on 32 vCPUs (AMD EPYC, Intel Xeon).", "def2-TZVPD single points in PySCF, in four functionals in SMD water, and in ωB97M-V also in C-PCM and a vacuum, 14 runs (32 atoms): 664 to 1,063 s each on 8 vCPUs (AMD EPYC, Intel Xeon).", "search by a learned potential (OrbMol-v2) plus a model of solvation, 3 runs (13 to 17 atoms): 39 to 392 s each on 16 vCPUs (AMD EPYC).", "relaxation of the lowest candidates by B3LYP-D4 in C-PCM water, in PySCF (17 atoms): 210 s on 8 vCPUs (Intel Xeon).", "vibrations by B3LYP-D4 in C-PCM water, in PySCF (17 atoms): 221 s on 16 vCPUs (Intel Xeon).", "relaxation of the lowest candidates by B3LYP-D4 in C-PCM water, in PySCF, 4 runs (2 to 15 atoms): 12 to 165 s each on 4 vCPUs (AMD EPYC, Intel Xeon).", "vibrations by B3LYP-D4 in C-PCM water, in PySCF, 4 runs (2 to 15 atoms): 7 to 311 s each on 4 vCPUs (AMD EPYC).", "search by a learned potential (OrbMol-v2) plus a model of solvation, 2 runs (2 to 6 atoms): 11 to 18 s each on 4 vCPUs (AMD EPYC).", "def2-TZVPD single points in PySCF, in four functionals in SMD water, and in ωB97M-V also in C-PCM and a vacuum, 5 runs (2 to 17 atoms): 11 to 249 s each on 4 vCPUs (AMD EPYC)."]}